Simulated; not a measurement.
{"material": "amorphous SiO₂/largely crystalline HfO₂ with an oxide layer of 50% Tb and 50% W", "family": "dipole layers between amorphous silica and largely crystalline hafnia", "design": {"dopant": "W", "codopant": "Tb", "share": 50}, "added_cations_1e14_per_cm2": {"Tb": 3.63, "W": 3.63}, "method": "Learned potentials made this structure. NEP89 quenched the two films, and PET-MAD relaxed them, and then, with every mass set to 25 u, melted the middle of the stack at 5000 K, held it at 3200 K for 4.5 ps, cooled it to 1400 K in 9 ps and then to 100 K, and relaxed it. r²SCAN in our DFT code at 500 eV (PAW, Γ point, dipole correction) then relaxed it for up to 12 steps, towards 0.12 eV/Å. Atoms tagged 0 stayed where the potentials put them, and those tagged 2 moved as one body. The undoped stacks' and crystalline oxides' values were calculated beforehand in our DFT code, with the same PAW files. A threshold shift is the vacuum step of a blank, which is the same stack with a layer of HfO₂, less this stack's. The learned potential is poor for open 4f shells, so it melted Y in place of Tb, and only the DFT relaxation tells the two apart. There Tb is trivalent, with its 4f electrons held in the core, so their levels are left out of the gap.", "check_against_measurements": "This method missed its check: for six elements, differences between mean shifts were 0.32 V off, where 0.25 was allowed and predicting no change gives 0.44. That supports a large change's direction, and not its size. The other quantities are unchecked. No measured shift was compared for Tb. No measured shift was compared for W.", "limits": "There is no silicon channel, gate metal or fixed charge, and the layer was put at the interface by hand. The potentials have no explicit long-range electrostatics. PET-MAD's energies favour large dipoles more than r²SCAN's do, so it probably exaggerates differences between layers. The slab's free faces can set its gap. The melt's height is fixed by an assumed volume for each oxide, which the added thickness mostly repeats.", "note": "This is one small glass. Its step scatters from glass to glass by 0.6 to 1.2 V, depending on the layer, so only the mean of many is a prediction. A state's shares are as our DFT code divides it among the atoms, and another division would give other shares.", "caution": "Some of these results are doubtful; see the notes after them.", "zero_of_the_shifts": "The blank only adds HfO₂ to HfO₂, which should shift nothing, yet its vacuum step lies 0.26 ± 0.05 V from that of the stack with no layer, for an unknown cause. So the zero of these shifts is unsure by about that much, and those from the blank were mostly more negative than the measured ones. This layer's mean shift is negative from the blank and positive from the stack with no layer, so the calculation doesn't show which way it moves a threshold.", "threshold_shift_of_all_cells_V": {"mean": -0.208, "standard_error": 0.063, "cells": 125, "mean_from_the_stack_with_no_layer": 0.048}, "r2SCAN": {"vacuum_step_hafnia_less_silica_eV": -0.266, "slab_gap_eV": 2.547, "highest_filled_state_shares": {"O": 0.95, "Si": 0.0, "Hf": 0.05, "W": 0.0, "Tb": 0.0}, "lowest_empty_state_shares": {"O": 0.39, "Si": 0.01, "Hf": 0.04, "W": 0.55, "Tb": 0.01}, "threshold_shift_V": -1.436, "largest_force_left_eV_per_angstrom": 0.101, "dopants": {"Tb": {"effective_coordination_number": 5.48, "oxygen_bond_angstrom": 2.324, "share_of_its_oxygens_on_Si": 0.39, "share_of_its_oxygens_on_Hf": 0.57}, "W": {"effective_coordination_number": 4.93, "oxygen_bond_angstrom": 1.864, "share_of_its_oxygens_on_Si": 0.19, "share_of_its_oxygens_on_Hf": 0.67}}, "Si_O_Si_bridges": 42, "oxygens_on_one_Si": 11, "O_O_bonds": 0}, "structure_from_the_learned_potentials": {"cell_angstrom": [10.5, 10.5, 30.0], "elements": "O O O O O Si Si Si Si O Si Si O O O O O O O O Si Si O O Si Si O O O O Si O O Si Si O O Si O O Si Si Si Si O Si O O O O O O Si Si O O O Si O O O O O Si O O O O O Si O O Hf O Hf Hf Hf Hf O O O O O O O O O O O Hf O O O O O O O O O O O O O O Hf Hf Hf O O O O O Hf Hf Hf O O O O O Hf Hf Hf Hf Hf Hf O Hf O Hf Hf O O O O O Hf Hf O O Hf O O O O W Tb O O O O W O W O O O Tb O O W Tb O O O O O O O Tb", "tags": "01101001111001001110010101100011110000111111101110000111000000000011100122111121112121122122212112121221121221212121121212212222112211112122211211111111111111111111111111", "positions_angstrom": [[1.5, 6.109, 8.606], [0.101, 2.36, 11.111], [0.637, 10.405, 11.806], [9.453, 1.032, 5.279], [10.421, 7.619, 10.205], [4.208, 8.184, 6.284], [9.647, 2.476, 6.074], [7.373, 8.976, 13.482], [1.325, 1.247, 11.252], [4.117, 9.391, 10.79], [8.179, 4.72, 9.431], [3.072, 6.487, 8.473], [7.533, 4.379, 7.976], [9.654, 5.29, 9.208], [8.498, 3.562, 5.661], [2.8, 2.696, 7.598], [2.146, 1.297, 9.86], [6.248, 2.554, 12.871], [7.801, 7.794, 12.309], [9.347, 2.106, 7.637], [7.524, 4.675, 6.389], [2.586, 8.059, 13.711], [7.769, 8.031, 7.718], [2.36, 1.844, 12.358], [6.704, 9.218, 7.748], [0.021, 6.651, 8.942], [6.472, 10.269, 13.013], [3.265, 4.152, 5.514], [8.193, 6.123, 6.005], [9.105, 8.671, 5.478], [2.052, 2.446, 13.826], [8.631, 3.447, 13.692], [9.08, 0.71, 9.78], [6.672, 1.145, 12.195], [9.963, 10.041, 5.791], [0.976, 9.902, 5.271], [5.645, 8.907, 6.563], [2.952, 1.328, 8.463], [5.94, 0.906, 10.789], [3.272, 3.337, 14.3], [6.898, 6.468, 11.767], [4.091, 7.78, 11.098], [9.085, 2.015, 10.742], [7.027, 3.81, 13.596], [8.934, 4.961, 15.812], [2.338, 2.895, 6.042], [8.388, 1.642, 15.89], [3.68, 6.779, 9.932], [7.364, 5.828, 10.345], [3.351, 7.867, 7.637], [0.69, 3.065, 5.91], [9.98, 10.101, 7.413], [4.397, 5.188, 6.152], [5.103, 10.338, 9.891], [6.004, 9.187, 9.207], [4.394, 5.832, 16.925], [5.934, 4.643, 5.949], [2.359, 10.478, 5.886], [3.961, 5.355, 7.72], [3.424, 9.337, 5.464], [2.252, 0.192, 7.518], [2.692, 1.472, 5.292], [4.458, 0.77, 8.727], [8.807, 7.499, 6.611], [10.143, 7.243, 7.474], [4.354, 6.725, 5.537], [2.904, 7.644, 12.207], [8.248, 3.307, 10.269], [6.908, 5.228, 12.816], [9.003, 0.622, 8.194], [7.481, 0.161, 7.765], [5.46, 7.189, 11.698], [3.944, 4.997, 24.3], [5.094, 3.246, 24.725], [7.484, 8.548, 20.438], [4.416, 4.158, 15.757], [8.583, 6.547, 17.539], [0.99, 1.572, 20.53], [10.344, 3.255, 24.729], [0.005, 0.176, 17.424], [5.54, 3.109, 17.206], [1.498, 3.392, 21.108], [2.652, 3.253, 24.676], [2.167, 1.7, 18.92], [5.414, 4.997, 22.911], [9.618, 1.929, 20.345], [8.847, 9.599, 13.773], [5.413, 8.498, 22.908], [10.34, 10.254, 24.724], [2.619, 5.128, 20.579], [7.898, 10.253, 24.674], [7.94, 8.502, 22.717], [5.415, 1.5, 22.906], [2.989, 3.19, 16.937], [2.649, 10.25, 24.671], [1.384, 10.196, 21.108], [9.896, 6.025, 13.195], [2.693, 1.505, 22.716], [1.751, 9.211, 16.392], [2.691, 8.504, 22.712], [1.331, 6.715, 21.112], [5.091, 10.249, 24.721], [5.088, 6.747, 24.724], [4.257, 4.179, 19.714], [0.709, 4.676, 17.352], [1.279, 10.255, 23.198], [7.699, 1.441, 20.46], [7.942, 5.001, 22.719], [10.34, 6.751, 24.725], [0.162, 6.831, 17.081], [7.897, 6.756, 24.674], [6.44, 10.2, 17.134], [6.532, 3.249, 23.199], [7.549, 3.417, 17.032], [1.282, 3.256, 23.2], [6.746, 6.936, 16.645], [0.982, 8.551, 19.041], [7.944, 1.504, 22.718], [8.418, 10.102, 19.377], [7.901, 3.253, 24.676], [1.679, 1.318, 16.896], [3.941, 8.498, 24.297], [9.192, 8.502, 24.302], [4.112, 2.583, 18.579], [6.528, 6.749, 23.2], [9.195, 5.001, 24.303], [2.647, 6.754, 24.667], [3.947, 1.499, 24.3], [3.715, 6.862, 20.287], [2.376, 8.4, 20.597], [6.53, 10.25, 23.199], [0.163, 8.504, 22.912], [6.973, 3.239, 20.967], [3.584, 9.44, 19.347], [3.732, 0.561, 17.146], [0.368, 2.797, 16.807], [9.195, 1.504, 24.303], [8.34, 0.196, 17.464], [0.165, 1.508, 22.912], [2.692, 4.999, 22.714], [1.277, 6.753, 23.196], [9.014, 8.686, 16.973], [1.491, 1.243, 14.808], [0.163, 5.003, 22.91], [8.661, 7.174, 19.376], [4.865, 10.001, 18.148], [9.589, 1.287, 14.166], [4.511, 8.354, 17.044], [5.299, 1.014, 19.194], [6.714, 6.642, 20.977], [5.998, 8.544, 19.138], [0.425, 8.688, 17.38], [6.436, 8.213, 14.53], [10.086, 4.749, 14.346], [8.32, 1.351, 12.058], [7.788, 2.014, 18.398], [1.06, 8.202, 13.9], [10.217, 8.427, 12.169], [7.101, 5.044, 18.303], [6.714, 10.295, 21.179], [5.209, 7.277, 15.702], [8.187, 5.004, 20.422], [1.051, 5.188, 15.274], [6.453, 3.872, 15.108], [3.78, 8.315, 14.656], [9.492, 4.759, 18.347], [0.562, 3.224, 13.666], [4.772, 5.911, 14.573], [1.858, 5.08, 18.789], [5.307, 6.389, 18.924]]}, "structure_after_r2SCAN": {"cell_angstrom": [10.5, 10.5, 30.0], "elements": "O O O O O Si Si Si Si O Si Si O O O O O O O O Si Si O O Si Si O O O O Si O O Si Si O O Si O O Si Si Si Si O Si O O O O O O Si Si O O O Si O O O O O Si O O O O O Si O O Hf O Hf Hf Hf Hf O O O O O O O O O O O Hf O O O O O O O O O O O O O O Hf Hf Hf O O O O O Hf Hf Hf O O O O O Hf Hf Hf Hf Hf Hf O Hf O Hf Hf O O O O O Hf Hf O O Hf O O O O W Tb O O O O W O W O O O Tb O O W Tb O O O O O O O Tb", "tags": "01101001111001001110010101100011110000111111101110000111000000000011100122111121112121122122212112121221121221212121121212212222112211112122211211111111111111111111111111", "positions_angstrom": [[1.5, 6.109, 8.606], [0.137, 2.36, 11.134], [0.702, 10.417, 11.835], [9.453, 1.032, 5.279], [10.412, 7.628, 10.191], [4.208, 8.184, 6.284], [9.647, 2.476, 6.074], [7.422, 8.984, 13.465], [1.374, 1.26, 11.274], [4.148, 9.383, 10.808], [8.198, 4.706, 9.432], [3.072, 6.487, 8.473], [7.533, 4.379, 7.976], [9.666, 5.281, 9.186], [8.498, 3.562, 5.661], [2.8, 2.696, 7.598], [2.15, 1.302, 9.854], [6.336, 2.564, 12.884], [7.833, 7.791, 12.295], [9.347, 2.106, 7.637], [7.524, 4.675, 6.389], [2.633, 8.05, 13.74], [7.769, 8.031, 7.718], [2.44, 1.867, 12.342], [6.704, 9.218, 7.748], [0.021, 6.65, 8.943], [6.507, 10.267, 12.993], [3.265, 4.152, 5.514], [8.193, 6.123, 6.005], [9.105, 8.671, 5.478], [2.177, 2.446, 13.832], [8.754, 3.446, 13.655], [9.124, 0.706, 9.776], [6.718, 1.15, 12.192], [9.963, 10.041, 5.791], [0.976, 9.902, 5.271], [5.645, 8.907, 6.563], [2.952, 1.328, 8.463], [5.96, 0.919, 10.789], [3.412, 3.321, 14.307], [6.938, 6.457, 11.768], [4.118, 7.768, 11.109], [9.127, 2.006, 10.75], [7.15, 3.808, 13.606], [9.049, 5.043, 15.708], [2.338, 2.895, 6.042], [8.519, 1.668, 15.922], [3.675, 6.788, 9.931], [7.385, 5.814, 10.338], [3.351, 7.867, 7.637], [0.69, 3.065, 5.91], [9.98, 10.101, 7.413], [4.397, 5.188, 6.152], [5.113, 10.346, 9.903], [6.008, 9.195, 9.204], [4.466, 5.831, 16.913], [5.934, 4.643, 5.949], [2.359, 10.478, 5.886], [3.961, 5.355, 7.72], [3.424, 9.337, 5.464], [2.252, 0.192, 7.518], [2.692, 1.472, 5.292], [4.458, 0.77, 8.727], [8.807, 7.499, 6.611], [10.143, 7.243, 7.474], [4.354, 6.725, 5.537], [2.943, 7.637, 12.232], [8.285, 3.289, 10.254], [6.991, 5.22, 12.817], [9.003, 0.622, 8.194], [7.481, 0.161, 7.765], [5.488, 7.155, 11.683], [4.084, 5.011, 24.327], [5.234, 3.26, 24.752], [7.632, 8.568, 20.462], [4.567, 4.143, 15.772], [8.668, 6.573, 17.542], [1.138, 1.585, 20.571], [10.484, 3.269, 24.756], [0.148, 0.166, 17.369], [5.683, 3.144, 17.26], [1.643, 3.4, 21.143], [2.792, 3.267, 24.703], [2.28, 1.71, 18.93], [5.555, 5.011, 22.938], [9.773, 1.95, 20.363], [8.892, 9.607, 13.75], [5.554, 8.512, 22.936], [10.481, 10.268, 24.751], [2.714, 5.138, 20.61], [8.039, 10.267, 24.701], [8.081, 8.516, 22.744], [5.555, 1.514, 22.933], [3.125, 3.198, 16.957], [2.789, 10.264, 24.698], [1.518, 10.203, 21.131], [10.048, 6.041, 13.106], [2.833, 1.519, 22.744], [1.913, 9.106, 16.424], [2.832, 8.518, 22.739], [1.441, 6.738, 21.133], [5.231, 10.263, 24.748], [5.229, 6.761, 24.751], [4.33, 4.207, 19.708], [0.817, 4.701, 17.317], [1.42, 10.269, 23.226], [7.851, 1.454, 20.501], [8.082, 5.015, 22.746], [10.48, 6.765, 24.752], [0.25, 6.821, 17.101], [8.037, 6.77, 24.702], [6.569, 10.23, 17.156], [6.673, 3.263, 23.226], [7.71, 3.451, 17.1], [1.423, 3.27, 23.228], [6.858, 6.912, 16.606], [1.107, 8.563, 19.053], [8.084, 1.518, 22.745], [8.573, 10.12, 19.391], [8.041, 3.267, 24.703], [1.818, 1.351, 16.904], [4.082, 8.512, 24.324], [9.332, 8.516, 24.329], [4.242, 2.6, 18.605], [6.669, 6.763, 23.227], [9.335, 5.015, 24.33], [2.788, 6.768, 24.694], [4.087, 1.513, 24.327], [3.82, 6.861, 20.338], [2.491, 8.414, 20.633], [6.67, 10.264, 23.226], [0.304, 8.518, 22.939], [7.095, 3.241, 20.98], [3.727, 9.419, 19.362], [3.868, 0.561, 17.154], [0.516, 2.822, 16.726], [9.336, 1.518, 24.33], [8.47, 0.209, 17.486], [0.305, 1.522, 22.94], [2.833, 5.013, 22.742], [1.418, 6.767, 23.223], [9.121, 8.696, 16.983], [1.663, 1.226, 14.812], [0.303, 5.017, 22.937], [8.808, 7.172, 19.376], [5.0, 10.017, 18.175], [9.708, 1.316, 14.182], [4.655, 8.33, 17.074], [5.406, 1.014, 19.235], [6.853, 6.674, 20.992], [6.16, 8.582, 19.152], [0.547, 8.681, 17.39], [6.499, 8.24, 14.532], [10.214, 4.788, 14.3], [8.363, 1.332, 12.049], [7.924, 2.029, 18.433], [1.114, 8.233, 13.942], [10.272, 8.42, 12.192], [7.183, 5.101, 18.348], [6.867, 10.303, 21.196], [5.304, 7.26, 15.704], [8.294, 5.026, 20.445], [1.171, 5.254, 15.228], [6.606, 3.864, 15.128], [3.843, 8.251, 14.675], [9.51, 4.664, 18.196], [0.69, 3.22, 13.7], [4.918, 5.876, 14.57], [1.848, 5.046, 18.851], [5.392, 6.451, 18.922]]}, "notes_on_the_results": {"known_limit": "Where our DFT code holds a lanthanide's 4f shell in the core, it uses pslibrary's PAW files with an added f projector. That projector was set by agreement with VASP, so a repeat in VASP isn't wholly independent. "}, "run_times": ["melt and quench of 2 cells with the learned potential PET-MAD, 64 runs (170 atoms): 2,822 to 5,839 s each on 4 vCPUs (AMD EPYC, Intel Xeon).", "r²SCAN relaxation in our DFT code, 128 runs (170 atoms): 163 to 1,241 s each on 16 vCPUs (AMD EPYC, Intel Xeon).", "HSE06 single point in our DFT code, 3 runs (170 atoms): 606 to 1,069 s each on 16 vCPUs (AMD EPYC, Intel Xeon)."]}